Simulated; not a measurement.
{"formula": "Nb2V4W3", "space_group": "P-3m1", "property": "relaxed structure and formation energy", "method": {"name": "r²SCAN", "program": "dft", "known_error": "On alloys and other crystals with few anions or none in our tests, it missed measured formation enthalpies by 0.05 eV per atom and volumes by 1.5% on average. Its competing phases and elements may have used any of our builds. Put on one zero, their energies agreed within 0.13 meV per atom in nine of ten, but about one magnetic run in fifty ended in another state."}, "notes": ["A learned potential took the relaxation's first steps, and DFT finished it. No distortion of lower symmetry was looked for, except any that an order of spins or orbitals brings, so the crystal may be unstable against one.", "The values with spin–orbit coupling rest on a further run, with no atom moved. All the others leave it out.", "The hull is built from a list of measured and predicted phases of these elements, in the same method. Most of those were relaxed by a learned potential and then loosely by DFT, which in a few left the potential's cell as it was.", "In our tests the cohesive energies of 22 transition metals missed by 0.4 eV per atom on average, and a compound carries its elements' errors in proportion.", "The states at the Fermi level are averaged over about 0.1 eV.", "A label such as V1 counts that element's sites, in the structure's order.", "The formation energy is relative to bcc Nb, bcc V and bcc W.", "Our list of phases has no other structure of this formula, so none was compared."], "structure": {"cell": {"a": 4.415, "c": 8.058}, "sites": [["Nb", "2d", "1/3", "2/3", 0.2168], ["V", "2c", 0, 0, 0.3343], ["V", "2d", "1/3", "2/3", 0.8871], ["W", "1a", 0, 0, 0], ["W", "2d", "1/3", "2/3", 0.5567]], "relaxed_in": "r²SCAN", "before_relaxation": {"source": "a calculated one from the Alexandria database", "space_group": "P-3m1", "cell": {"a": 4.435, "c": 8.134}, "sites": [["Nb", "2d", "1/3", "2/3", 0.2179], ["V", "2c", 0, 0, 0.334], ["V", "2d", "1/3", "2/3", 0.8878], ["W", "1a", 0, 0, 0], ["W", "2d", "1/3", "2/3", 0.557]]}}, "values": {"formation_energy_eV_per_atom": -0.022, "energy_above_hull_meV_per_atom": 70, "cohesive_energy_eV_per_atom": 6.18, "band_gap_eV": 0.0, "states_at_fermi_level_per_eV_per_atom": 1.16, "unenhanced_sommerfeld_coefficient_mJ_per_K2_per_mol_of_atoms": 2.73, "density_g_per_cm3": 11.49, "volume_Å3_per_atom": 15.12, "magnetic_order": "none", "formation_energy_with_spin_orbit_eV_per_atom": -0.013, "band_gap_with_spin_orbit_eV": 0.0, "states_at_fermi_level_with_spin_orbit_per_eV_per_atom": 1.17, "dimensions_of_bonding": 3, "is_polar": false, "nearest_neighbours_Å": {"Nb–V": 2.66, "V–W": 2.66, "V–V": 2.67}, "neighbours": {"Nb": "7 V (1 at 2.66, 3 at 2.68 and 3 at 2.72 Å) and 7 W (1 at 2.74, 3 at 3.09 and 3 at 3.14 Å)", "V1": "4 V (1 at 2.67 and 3 at 3.11 Å), 7 W (1 at 2.69, 3 at 2.70 and 3 at 3.12 Å) and 3 Nb at 2.72 Å", "V2": "4 Nb (1 at 2.66 and 3 at 2.68 Å), 4 W (1 at 2.66 and 3 at 2.71 Å) and 6 V (3 at 3.11 and 3 at 3.13 Å)", "W1": "8 V (2 at 2.69 and 6 at 2.71 Å) and 6 Nb at 3.09 Å", "W2": "7 V (1 at 2.66, 3 at 2.70 and 3 at 3.12 Å), 3 W at 2.71 Å and 4 Nb (1 at 2.74 and 3 at 3.14 Å)"}, "lowest_mixture_of_other_formulas": [{"formula": "Nb2V3W", "space_group": "R-3m", "share_of_atoms": 0.667, "formation_energy_eV_per_atom": -0.089, "structure_is_from": "Alexandria"}, {"formula": "VW2", "space_group": "I4/mmm", "share_of_atoms": 0.333, "formation_energy_eV_per_atom": -0.096, "structure_is_from": "OQMD"}], "energy_above_that_mixture_meV_per_atom": 70}, "notes_on_the_results": {"notes": ["No lower state came from starting with parallel or opposed spins. The first, coarse run had moments, which died in the relaxation."]}, "run_times": {"relaxation_and_ground_state": ["The learned potential PET-OMat, first guess at the structure, which DFT may not use (9 atoms): 10 s on 4 vCPUs (AMD EPYC).", "r²SCAN single point, 18 runs (9 atoms): from 9 s (288 k-points, light settings) to 39 s (288 k-points, spin-polarised, light settings) on 4 vCPUs, summing to 6.7 min.", "r²SCAN single point, 2 runs (18 atoms, 144 k-points, spin-polarised, light settings): 10 to 11 s each on 16 vCPUs (AMD EPYC).", "r²SCAN relaxation, 2 runs (9 atoms, 375 k-points, spin-polarised): 19 s (6 steps) and 19 s (8 steps) on 16 vCPUs (AMD EPYC).", "r²SCAN single point with band energies (9 atoms, 375 k-points, bands at 208 k-points): 18 s on 16 vCPUs (Intel Xeon).", "r²SCAN single point with density of states (9 atoms, 196 k-points, 1,568-point k-mesh for the density of states): 9 s on 16 vCPUs (AMD EPYC).", "r²SCAN+SOC single point with density of states (9 atoms, 196 k-points, 1,568-point k-mesh for the density of states): 28 s on 16 vCPUs (Intel Xeon).", "Together these used 58 vCPU-minutes."]}}